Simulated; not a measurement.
{"formula": "TaFeNi", "space_group": "Imma", "property": "plasma frequency and Fermi velocity", "method": {"name": "r²SCAN", "program": "The DFT code and BoltzTraP2 26.3.1", "known_error": "In our tests on 28 metals, its plasma frequencies missed the measured ones by 13% in the median and were mostly too high, most of all in the magnets Fe and FeSn, at 1.7 and 2.6 times the measured."}, "notes": ["BoltzTraP2 interpolated the bands from 2660 irreducible k-points. The sums over the Fermi surface are at 300 K, without spin–orbit coupling, averaged over magnetic domains. The plasma frequency is Drude's, unscreened. All electrons are taken to have one mean free path λ, which isn't calculated. Correlations that make electrons heavier are left out.", "These are the figures of the magnetic order that is given, and can change much with that order.", "The remaining notes are on the crystal's structure and ground state.", "r²SCAN puts the magnetic metals Cr, Fe and Co too low in energy beside many of their compounds, so one that has been made can seem unstable, most of all where that element is among its competing phases.", "r²SCAN can give a metal moments that are too large, or that the real one lacks, and can choose the wrong order."], "caution": "The crystal's structure or ground state is in some doubt; see the notes after the results.", "structure": {"cell": {"a": 4.748, "b": 4.799, "c": 6.853}, "sites": [["Ta", "4e", 0, 0.25, 0.6235], ["Fe", "4c", 0.25, 0.25, 0.25], ["Ni", "4a", 0, 0, 0]], "relaxed_in": "r²SCAN", "starting_structure": "a calculated one from the Alexandria database"}, "values": {"plasma_frequency_eV": 2.55, "rms_fermi_velocity_1e5_m_per_s": 1.65, "resistivity_times_mean_free_path_1e-16_ohm_m2": 13.8, "lowest_plasma_frequency_eV": 2.32, "highest_plasma_frequency_eV": 2.83, "resistivity_times_mean_free_path_along_best_axis_1e-16_ohm_m2": 11.5, "resistivity_times_mean_free_path_along_worst_axis_1e-16_ohm_m2": 15.9}, "ground_state": {"method": "r²SCAN", "program": "dft", "energy_above_hull_meV_per_atom": 81, "magnetic_order": "antiferromagnetic"}, "notes_on_the_results": {"notes": ["The plasma frequency is 2.83 eV along a, 2.49 along b and 2.32 along c, with a root mean square of 2.55. On their own k-mesh, these sums have 1.19 states per eV and atom at the Fermi level.", "The resistivity times λ is 11.5 × 10⁻¹⁶ Ω m² along a, 14.6 along b and 15.9 along c, with a harmonic mean of 13.8.", "The remaining notes are on the crystal's structure and ground state.", "In its magnetic order, a distortion strains the crystal by up to 0.3%, which is averaged out in the structure that is given."]}, "run_times": {"this_property": ["r²SCAN single point with band energies, 14 runs (12 atoms, 576 k-points, spin-polarised): from 33 s (bands at 372 k-points) to 1.9 min (bands at 320 k-points) on 16 vCPUs, summing to 17 min.", "BoltzTraP2, band interpolation and Boltzmann transport, 4 runs (12 atoms, 20 bands): from 10 s (141 irreducible k-points) to 44 s (2,660 irreducible k-points) on 4 vCPUs, summing to 74 s.", "Together these used 4.5 vCPU-hours."]}}